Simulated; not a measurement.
{"formula": "Co4Ni", "space_group": "I4/m", "property": "surface energy and work function", "of": {"face": "(1 2 1)", "termination": "Co4Ni, with Co4Ni at 2.02 Å beneath it as cut"}, "method": {"name": "r²SCAN on a slab", "program": "dft", "known_error": "In our r²SCAN tests on four faces of Fe and Ni, work functions were 0.25 to 1.0 eV too low, and Fe's mean surface energy matched measurement; other magnets' are untested."}, "notes": ["The slab was started in the crystal's magnetic order, and no other was tried at the face.", "The surface stress is rough: in our test on one face of a metal, it went from 0.8 to 1.9 N/m with the mesh and the thickness.", "The moments are sizes, for each element's outermost atoms, however deep those lie. Each is within a sphere whose radius is about 0.4 of its atom's shortest bond, so a change in that bond at the face changes the value by that alone.", "The cut breaks 34.0 Co–Co (2.46 to 2.48 Å) and 22.6 Co–Ni (2.47 Å) bonds per nm², for the two new faces together.", "The slab is bare and stoichiometric. A learned potential (PET-OMat) chose its cut and starting positions, from which r²SCAN relaxed it. A reconstruction may have been missed, and no other thickness was tried.", "The remaining notes are on the crystal's structure and ground state.", "r²SCAN puts the magnetic metals Cr, Fe and Co too low in energy beside many of their compounds, so one that has been made can seem unstable, most of all where that element is among its competing phases.", "r²SCAN can give a metal moments that are too large, or that the real one lacks, and can choose the wrong order."], "structure": {"cell": {"a": 5.51, "c": 3.525}, "sites": [["Co", "8h", 0.2011, 0.4001, 0], ["Ni", "2a", 0, 0, 0]], "relaxed_in": "r²SCAN", "starting_structure": "a calculated one from the Alexandria database", "slab": {"atoms": 30, "thickness_A": 12.1, "surface_cell": {"a": 4.28, "b": 6.54, "gamma": 108.7}}}, "values": {"surface_energy_J_per_m2": 2.27, "work_function_eV": 4.98, "tensile_surface_stress_averaged_over_directions_N_per_m": 2.3, "outer_atoms_move_out_from_slab_middle_A": {"Co": -0.06, "Ni": -0.01}, "moment_within_spheres_of_topmost_atoms_μB": {"Co": 2.02, "Ni": 0.83}, "their_moment_within_spheres_in_the_crystal_μB": {"Co": 1.97, "Ni": 0.73}}, "ground_state": {"method": "r²SCAN", "program": "dft", "energy_above_hull_meV_per_atom": 27, "magnetic_order": "ferromagnetic"}, "run_times": {"this_property": ["The learned potential PET-OMat, first guess at the structure, which DFT may not use (5 atoms): 14 s on 4 vCPUs (AMD EPYC).", "The learned potential PET-OMat, screening and relaxations of candidate slabs, 3 runs (at most 96 atoms): from 24 s (1 face) to 82 s (15 faces) on 16 vCPUs (AMD EPYC), summing to 2.3 min.", "r²SCAN relaxation in a fixed cell, 5 runs (spin-polarised, cell with vacuum): from 54 s (15 atoms, 121 k-points, 5 steps) to 3.1 min (40 atoms, 45 k-points, 4 steps) on 16 vCPUs (AMD EPYC), summing to 8.5 min.", "r²SCAN single point, 10 runs (spin-polarised): from 54 s (5 atoms, 3,861 k-points) to 4.0 min (40 atoms, 91 k-points, cell with vacuum) on 16 vCPUs (AMD EPYC), summing to 17 min.", "Together these used 7.4 vCPU-hours.", "These runs were for 5 cuts of its faces together."]}}